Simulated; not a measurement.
{"formula": "CeNbO4", "space_group": "I4_1/a", "property": "band gap and magnetic moments under pressure", "method": {"name": "r²SCAN+U (U = 1 eV on Ce), from cells of slightly less and more volume with the shape and atoms relaxed, at 0 K", "program": "dft", "known_error": "In our tests of r²SCAN on nine mostly stiff crystals without moments, the gap's dE/d ln V was on average 1.0 eV from the measured one and its dE/dP 7 meV per GPa, though a soft crystal's error per GPa can be many times that, and those tests say nothing of a magnet's slopes."}, "notes": ["The remaining notes are on the crystal's structure and ground state.", "In our tests on UO₂, CeO₂ and CeF₃, the gap in r²SCAN+U was about 1 to 3 eV too narrow (against the measured gaps in Chen and Kaltsoyannis, J. Phys. Chem. C 126, 11426, 2022; Lukens et al., Chemical Science, 2023; and Itoh et al., Journal of Luminescence, 2009).", "r²SCAN+U can choose the wrong magnetic order, or give one to a crystal that really has none."], "caution": "Some of these results are doubtful; see the notes after them.", "values": {"gap_slope_with_pressure_meV_per_GPa": -51.2, "gap_slope_with_log_volume_eV": 6.09, "least_direct_gap_slope_with_log_volume_eV": 5.21, "log_moment_slope_with_log_volume": 0.04, "hydrostatic_bulk_modulus_GPa": 119}, "structure": {"origin_choice": 2, "cell": {"a": 5.373, "c": 11.513}, "sites": [["Ce", "4a", 0, 0.25, 0.125], ["Nb", "4b", 0, 0.25, 0.625], ["O", "16f", 0.1646, 0.0059, 0.7113]], "relaxed_in": "r²SCAN+U (U = 1 eV on Ce)", "starting_structure": "a measured one from the Crystallography Open Database"}, "ground_state": {"method": "r²SCAN+U", "program": "dft", "energy_above_hull_meV_per_atom": 0, "band_gap_eV": 1.56, "magnetic_order": "ferromagnetic", "kind_of_order_is_decided_in_this_method": false}, "notes_on_the_results": {"notes": ["With 2% less and more volume (steps of 0.02 in ln V), and the shape and atoms relaxed, in the same magnetic order, the pressure changes by +2.46 and −2.30 GPa, which is a bulk modulus of 119 GPa. Each 1% of volume changes a by 0.26% and c by 0.48%.", "The r²SCAN+U gap changes by −128 meV when squeezed and by +116 meV when stretched, so dE/d ln V is 6.09 eV and dE/dP is −51.2 meV per GPa.", "The least direct gap changes by −110 meV when squeezed and by +98 meV when stretched, so its dE/d ln V is 5.21 eV and its dE/dP is −43.9 meV per GPa.", "The integral of the spin density's size, which is 0.18 μB per atom, changes by −0.08% when squeezed and by +0.06% when stretched, so d ln m/d ln V is 0.04. The net moment doesn't change.", "In this method a strain lowers the structure's energy, so it is mechanically unstable, and these results are for it with its symmetry kept.", "The remaining notes are on the crystal's structure and ground state.", "The magnetic order is undecided, since the lowest states are too close to rank with confidence.", "The gap depends on the order: in r²SCAN+U and on the same k-points, another state, with opposed spins and no net moment, has a gap that is 0.08 eV wider."]}, "run_times": {"this_property": ["r²SCAN+U relaxation in a fixed cell, 5 runs (12 atoms, 245 k-points, spin-polarised): from 27 s (1 step) to 59 s (4 steps) on 16 vCPUs (AMD EPYC), summing to 3.5 min.", "r²SCAN+U single point with band energies, 3 runs (12 atoms, 245 k-points, bands at 29 k-points, spin-polarised): 18 to 29 s each on 16 vCPUs (AMD EPYC), summing to 68 s.", "Together these used 75 vCPU-minutes."]}}